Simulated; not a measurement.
{"formula": "BaZnMnTe3", "space_group": "Cmcm", "property": "phonon spectrum", "method": {"name": "harmonic phonons by finite displacements in r²SCAN+rVV10", "program": "The DFT code for the forces and phonopy 4.13 for the interpolation, with our own scripts for the force constants and sums", "known_error": "In our tests of r²SCAN on magnetic insulators, mostly with a U, the highest optical frequency at Γ, without any longitudinal shift, was typically 1% from the measured one and at worst 35% (17 crystals), and the entropy, which lacks the spins' part, up to 22% too low (4)."}, "notes": ["The force constants are from frozen waves at 6 distinct wavevectors, on a superlattice that is at least 8 Å across.", "The LO–TO splitting is from Born charges and ε∞ found by perturbation theory with PBEsol+U, on the crystal as relaxed in PBEsol+U, with a U of 3.9 eV on Mn, so the longitudinal modes and the highest frequency are less sure than the rest.", "The optical frequencies at Γ are without the shift of the longitudinal modes.", "On a superlattice under 10 Å across the displacements may be off by 5% or more, since it has few of the long waves on which they rest.", "The sums over the modes are given whether or not the crystal survives to each temperature, and leave out anharmonicity, thermal expansion and the spins' part.", "An instability between the calculated wavevectors could be missed, as could a weak one to a uniform strain.", "The Debye temperature is that of a Debye spectrum with the same mean frequency, and can lie far from the usual one, which rests on the sound waves.", "The dispersion's lines are in the reciprocal axes of the conventional cell, and run from Γ up to the wave that doubles the primitive cell. A point with * is interpolated, which is least sure for the lowest branches, and can make a real mode imaginary. At ζ = 0 the longitudinal modes have their shift for that direction. On a superlattice under 10 Å across, a low mode with * can be off by half or more, as one was in our test of HfVGe.", "Wavevectors q are in the reciprocal axes of the conventional cell. After ≡ comes the shortest equivalent one.", "The values leave out spin–orbit coupling.", "The remaining notes are on the crystal's structure and ground state.", "Without a U, the gap in r²SCAN+rVV10 of a compound with moments on an open d shell can be several times too narrow.", "r²SCAN+rVV10 can choose the wrong magnetic order, or give one to a crystal that really has none."], "structure": {"cell": {"a": 4.37, "b": 14.768, "c": 11.13}, "sites": [["Ba", "4c", 0, 0.244, 0.25], ["Zn", "4c", 0, 0.534, 0.25], ["Mn", "4a", 0, 0, 0], ["Te", "4c", 0, 0.9295, 0.25], ["Te", "8f", 0, 0.3691, 0.5526]], "relaxed_in": "r²SCAN+rVV10", "starting_structure": "a calculated one from the Open Quantum Materials Database"}, "values": {"has_imaginary_modes": false, "highest_frequency_cm-1": 199, "optical_frequencies_at_gamma_cm-1": [36, 40, 49, 51, 53, 62, 62, 64, 66, 66, 75, 81, 82, 83, 86, 88, 91, 100, 103, 108, 110, 113, 117, 117, 132, 136, 136, 153, 154, 171, 185, 188, 190], "highest_longitudinal_frequency_at_gamma_cm-1": 198, "frequencies_at_zone_boundary_cm-1": {"q = (1, 0, 0) ≡ (0, 1, 0)": [15, 35, 37, 42, 42, 49, 51, 53, 55, 55, 62, 62, 65, 72, 72, 82, 82, 87, 88, 97, 102, 104, 108, 114, 119, 120, 120, 134, 138, 139, 153, 155, 170, 181, 193, 199], "q = (0, 0, 1/2)": [20, 20, 27, 27, 45, 45, 57, 57, 59, 59, 63, 63, 69, 69, 85, 85, 87, 87, 87, 87, 102, 102, 103, 103, 122, 122, 134, 134, 141, 141, 154, 154, 177, 177, 195, 195], "q = (1, 0, 1/2) ≡ (0, 1, 1/2)": [34, 34, 42, 42, 48, 48, 50, 50, 55, 55, 62, 62, 69, 69, 74, 74, 85, 85, 92, 92, 102, 102, 103, 103, 126, 126, 134, 134, 137, 137, 154, 154, 176, 176, 194, 194], "q = (1/2, 1/2, 0)": [40, 42, 44, 53, 55, 58, 60, 65, 66, 72, 72, 74, 74, 77, 82, 87, 93, 93, 102, 104, 105, 109, 109, 110, 114, 116, 122, 127, 136, 141, 158, 163, 171, 174, 180, 190], "q = (1/2, 1/2, 1/2)": [44, 44, 48, 48, 56, 56, 65, 65, 70, 70, 72, 72, 78, 78, 81, 81, 93, 93, 99, 99, 105, 105, 111, 111, 120, 120, 122, 122, 139, 139, 165, 165, 167, 167, 186, 186]}, "dispersion_cm-1": {"(ζ, 0, 0)": {"ζ = 0": [0, 0, 0, 36, 40, 49, 51, 53, 62, 62, 64, 66, 66, 75, 81, 82, 83, 86, 88, 91, 100, 108, 110, 113, 117, 117, 131, 132, 136, 136, 153, 171, 173, 185, 188, 190], "ζ = 1/2*": [41, 41, 50, 51, 54, 56, 57, 61, 69, 73, 73, 73, 74, 80, 85, 86, 89, 93, 102, 105, 105, 107, 109, 110, 116, 117, 120, 127, 136, 141, 158, 163, 172, 173, 180, 190], "ζ = 1": [15, 35, 37, 42, 42, 49, 51, 53, 55, 55, 62, 62, 65, 72, 72, 82, 82, 87, 88, 97, 102, 104, 108, 114, 119, 120, 120, 134, 138, 139, 153, 155, 170, 181, 193, 199]}, "(0, ζ, 0)": {"ζ = 0": [0, 0, 0, 36, 40, 49, 51, 53, 62, 62, 64, 66, 66, 75, 81, 82, 83, 86, 91, 100, 103, 105, 108, 110, 113, 117, 117, 133, 136, 145, 153, 154, 171, 185, 188, 198], "ζ = 1/2*": [13, 23, 34, 36, 41, 45, 47, 52, 57, 63, 64, 64, 68, 69, 75, 82, 87, 89, 93, 95, 101, 103, 108, 115, 115, 117, 119, 132, 138, 142, 153, 155, 171, 182, 191, 198], "ζ = 1": [15, 35, 37, 42, 42, 49, 51, 53, 55, 55, 62, 62, 65, 72, 72, 82, 82, 87, 88, 97, 102, 104, 108, 114, 119, 120, 120, 134, 138, 139, 153, 155, 170, 181, 193, 199]}, "(0, 0, ζ)": {"ζ = 0": [0, 0, 0, 37, 40, 49, 51, 53, 62, 62, 64, 66, 67, 75, 81, 82, 83, 88, 90, 91, 100, 103, 110, 113, 114, 117, 132, 136, 136, 143, 153, 154, 171, 188, 190, 195], "ζ = 1/4*": [10, 14, 22, 33, 36, 53, 53, 53, 61, 63, 64, 64, 68, 70, 83, 83, 84, 87, 89, 90, 101, 103, 106, 107, 118, 121, 133, 135, 138, 143, 153, 154, 173, 184, 193, 195], "ζ = 1/2": [20, 20, 27, 27, 45, 45, 57, 57, 59, 59, 63, 63, 69, 69, 85, 85, 87, 87, 87, 87, 102, 102, 103, 103, 122, 122, 134, 134, 141, 141, 154, 154, 177, 177, 195, 195]}}, "density_of_states": {"bin_width_cm-1": 10, "percent_of_modes": [0, 0, 1, 3, 8, 9, 10, 7, 9, 8, 10, 7, 5, 6, 0, 2, 5, 4, 5, 2]}, "mean_frequency_cm-1": 99, "mean_frequency_by_element_cm-1": {"Ba": 75, "Zn": 134, "Mn": 105, "Te": 93}, "debye_temperature_of_the_mean_frequency_K": 190, "widest_gap_cm-1": 8, "branch_groups": [{"branches": 30, "range_cm-1": [0, 145], "kinetic_energy_percent": {"Te": 54, "Ba": 20, "Mn": 19}}, {"branches": 6, "range_cm-1": [153, 199], "kinetic_energy_percent": {"Zn": 60, "Te": 32}}], "zero_point_energy_meV_per_atom": 18.4, "vibrational_free_energy_meV_per_atom": {"50 K": 17, "100 K": 9, "200 K": -22, "298 K": -64, "600 K": -240, "1000 K": -532}, "vibrational_entropy_J_per_K_mol_atoms": {"50 K": 8.9, "100 K": 21.1, "200 K": 36.7, "298 K": 46.4, "600 K": 63.6, "1000 K": 76.3}, "isochoric_heat_capacity_J_per_K_mol_atoms": {"50 K": 13.8, "100 K": 20.8, "200 K": 23.7, "298 K": 24.4, "600 K": 24.8, "1000 K": 24.9}, "isochoric_specific_heat_at_298_K_J_per_g_K": 0.228, "mean_on_site_force_constant_N_per_m": {"Ba": 52, "Zn": 80, "Mn": 39, "Te": 78}, "rms_displacement_along_one_axis_at_298_K_Å": {"Ba": 0.131, "Zn": 0.122, "Mn": 0.14, "Te": 0.116}, "rms_displacement_along_one_axis_at_0_K_Å": {"Ba": 0.045, "Zn": 0.05, "Mn": 0.058, "Te": 0.042}, "rms_displacement_by_axis_at_298_K_Å": {"Ba": {"a": 0.104, "b": 0.124, "c": 0.158}, "Zn": {"a": 0.117, "b": 0.123, "c": 0.126}, "Mn": {"a": 0.131, "b": 0.154, "c": 0.135}, "Te": {"a": 0.114, "b": 0.119, "c": 0.115}}}, "ground_state": {"method": "r²SCAN+rVV10", "program": "dft", "energy_above_hull_meV_per_atom": 61, "magnetic_order": "antiferromagnetic"}, "notes_on_the_results": {"notes": ["The zone's boundary is listed only where a wave doubles the cell. The softest mode there has 59% of its kinetic energy on Te, 27% on Ba and 11% on Mn, and moves the atoms mostly along c.", "The forces are those of its calculated antiferromagnetic order at 0 K."]}, "run_times": {"this_property": ["r²SCAN+rVV10 single point, 55 runs (spin-polarised): from 13 s (12 atoms, 96 k-points) to 2.6 min (24 atoms, 48 k-points) on 16 vCPUs, summing to 70 min.", "PBEsol+U single point (12 atoms, 24 k-points, spin-polarised): 32 s on 4 vCPUs (Intel Xeon).", "PBEsol+U single point (12 atoms, 120 k-points, spin-polarised): 12 s on 16 vCPUs (AMD EPYC).", "PBEsol+U relaxation (12 atoms, 81 k-points, spin-polarised, 6 steps): 12 s on 16 vCPUs (AMD EPYC).", "PBEsol+U single point with band energies, 3 runs (12 atoms, 120 k-points, spin-polarised): from 15 s (bands at 21 k-points) to 31 s (bands at 96 k-points) on 16 vCPUs, summing to 61 s.", "PBEsol+U DFPT permittivity and Born charges with their ground state (12 atoms, 80 k-points, 320-point k-mesh for the field's response in a reduced basis, spin-polarised): 18 min on 16 vCPUs (Intel Xeon).", "phonopy, phonon spectrum and thermal properties from given force constants (12 atoms): 5 s on 4 vCPUs (Intel Xeon).", "phonopy, phonon density of states from given force constants (12 atoms): 2 s on 4 vCPUs (Intel Xeon).", "phonopy, phonon dispersion from given force constants (12 atoms): 2 s on 4 vCPUs (Intel Xeon).", "Together these used 24 vCPU-hours."]}}